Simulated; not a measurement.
{"subject": "A step of wet etching: the In–N bond of In(NH₂)₂(NH₃)–NHIn(NH₂)₂(NH₃), attacked in water by H₃O⁺ (hydrolysis), with 3 further water molecules", "context": "The cluster is a free molecule that stands for one site of InN, with no lattice to hold it. A metal starts with at most four neighbours here, fewer than it has in many solids, and so may react far more easily than its film. Its levels include its uptake of water, which is taken to be fast, so they aren't like for like with a nonmetal's. It can take up only the case's own few waters, which it shares with any second metal, so it may still have too few. The etchant is met in acid baths. Clusters and etchants are crossed systematically, so this needn't be a workable etch, and one step's rate isn't a film's etch rate.", "cluster_smiles": "[NH2][In]([NH2])(<-[NH3])[NH:2][In:1]([NH2])([NH2])<-[NH3]", "etchant_smiles": "[OH3+:3]", "numbered_atoms": "1 is the centre, 2 leaves it, and 3 or an atom like it attacks. Protons on N, O, S and halogens are free to move, so the names are of the starting forms.", "total_charge": 1, "method": {"search": "A learned potential (OrbMol-v2), with a correction for the solvent that we fitted to DFT, searched at random for the complexes, intermediates and saddles, with protons passing directly or by way of the other molecules. It kept only paths on which the named etchant breaks the named bond, though a water may bind the centre too, and which leave the cluster's other bonds whole. So an attack by another of the molecules, on another bond or on a capping group may be faster. It also left out structures with a further bridge to a metal, which can be much lower. Most of that search ran on a quicker network that we taught to copy the potential, which then refined the lowest. A second search tried more of the waters on each metal, and other ways of sharing them and their protons, at the minima and saddles of the likelier paths, and a third did so again at those that then seemed to decide the barrier. DFT converged those that seemed clearly lower, and ωB97M-V chose among them. B3LYP-D4 binds each of a metal's ligands about 10 kJ/mol more weakly than ωB97M-V. That, and its liking for H₃O⁺, were then allowed for in choosing those forms, the paths and the side wells. All structures are closed shells, so no path by way of radicals, or of the solid's own electrons and holes, was searched.", "structures_and_vibrations": "B3LYP-D4 in PySCF, in a C-PCM continuum of water with SMD's radii (but at least 2 Å for metals), then converged the lowest candidates, followed each saddle downhill to both its ends by relaxations in short steps, and gave the vibrations, by differences of its forces. Its basis is def2-SVP on H to F, and def2-TZVP on heavier atoms without the main groups' f functions, with diffuse functions on N, chalcogens and halogens. Every structure, vibration and energy here is from DFT or beyond. ", "energies": "Final energies are single points by PySCF, in the def2-TZVPD basis with density fitting, in SMD's continuum of water at 25 °C, with SMD18's radii for Br and I and at least 2 Å for each metal. Elements past Kr have def2's scalar-relativistic core potentials, and there is no other relativity, no spin–orbit coupling and no counterpoise correction. The second continuum is C-PCM, with 1.2 times the van der Waals radii (1.32 Å for H, and at least 2.4 Å for metals) and no surface tensions. The values in a vacuum are on the same structures. There most ions with two or more negative charges don't bind their last electrons, which only the basis holds in. CCSD(T) is a composite estimate of its basis limit in a vacuum, with ωB97M-V's solvation energy added: Hartree–Fock in quadruple zeta, MP2's correlation extrapolated from triple and quadruple zeta (both by PySCF), and Psi4's DLPNO-CCSD(T) less its local MP2 in triple zeta, with its normal cut-offs, but for a tight one on pairs and looser ones on triples. The bases are jun-cc-pV(n+d)Z for H, B to F and Al to Cl, cc-pwCVnZ for the d block, and aug-cc-pwCVnZ less its highest diffuse shell for the heavier p block, with core potentials from Cu on. The d block's outer cores and the heavier p block's d shells are correlated, and other cores are frozen. On 14 small reactions of ours, the local approximation was 0.014 eV (0.6% of their mean size) from canonical CCSD(T) on average, and at most 0.04 eV (3%), and bound every complex a little too weakly.", "charges_and_bond_orders": "Charges, Wiberg's bond orders (both in intrinsic atomic orbitals) and frontier levels are ωB97M-V's in SMD. Atoms are numbered by their lines in that point's own structure, and angles are in degrees.", "free_energies": "A free energy adds to each method's energy the zero-point and thermal terms of a rigid rotor and harmonic oscillator, with Grimme's free-rotor entropy for soft modes, at 1 mol/L. Each state is the lowest arrangement that was found for it, with no symmetry number or entropy of conformers, so values are for one bond. Changes of conformer and of hydrogen bonds, the moves of protons away from an intermediate's centre or within the reactants' and products' complexes, and a metal's uptake of water are all taken to be fast.", "barriers_and_rates": "The barrier is the largest rise in free energy along the path, from the separate reactants, their complex, or any intermediate that is reached before that rise's top. B3LYP-D4, with estimated thermal terms, judges which minima off the path are so reached. But where such a minimum seemed deep enough to raise the barrier, and its way in lay within about 30 kJ/mol of that top, ωB97M-V at 25 °C settles it for all methods. Every method's barrier is along the path that is lowest by ωB97M-V, which needn't be its own lowest. Rates are Eyring's, with no tunnelling or recrossing. The continuum is that of pure water at 25 °C at every temperature, which is a rough stand-in for a hot or concentrated bath, and its own entropy is counted in the energy. Bringing molecules together costs a gas's entropy here, so a barrier from the separate reactants probably grows too fast with temperature, by roughly 15 kJ/mol in 100 K, and these rates give no reliable activation energy."}, "known_errors": "These calculations missed their check against measurements, in every method. On 31 measured rates of molecules in water, ωB97M-V's barriers are 13 kJ/mol (17%) off on average, which is over a hundredfold in rate. It orders 49 of 53 clearly different pairs of molecules' rates rightly, but its differences are about as far off as the measured ones are large. Against 19 etch rates of Si, Ge and their compounds, each taken as one site's barrier, it's 27 kJ/mol (30%) off, and orders only 16 of 21 clear pairs rightly, so it doesn't predict selectivities. Its 22 activation energies are 30 kJ/mol (51%) too low on average. No molecule tested an oxidation, fluoride's attack on Si, or any bond of Si or Ge but Si–O, and nothing tested HfO₂, ZrO₂, a low-k film or any III–V compound but AlN. For metals, ωB97M-V's barriers are 15 kJ/mol (29%) too low on average for eight exchanges on dissolved Al and Ga. Against nine etch rates of metals' oxides they are 44 (54%) too low, and order only 8 of 14 clear pairs rightly. Water's own path also runs in such a bath, so a barrier above water's doesn't mean that this etchant slows the step. In our own tests, three new searches in place of the one, with an earlier and less thorough way of following them up, moved 102 barriers by 4 kJ/mol (6%) on average, 13 of them by over 10, and by at most 26. Converging and vibrating the structures again in a triple-zeta basis on every atom moved 21 smaller cases' barriers by 1.2 kJ/mol (1.4%) on average, and by at most 4. The forces leave out the grid's response. Adding it, on a finer grid, moved 34 structures' free energies by 0.3 kJ/mol on average (0.4% of a typical barrier), and by at most 3.", "separate_reactants": {"about": "The zero of every level is the cluster alone at 1 mol/L, and the etchant together with its waters at 1 mol/L, each in the continuum. The cluster's form has NH₂(In) and NH₂(In)(In) in place of the named form's NH(In)(In) and NH₃(In), since none was found that is clearly lower by ωB97M-V. Its metal has taken up no more water there, so the other levels include any that it then binds.", "cluster": {"centre": "In6", "centre's_charge": 1.43, "centre's_neighbours": [{"atoms": "In6–N5", "group": "NH₂(In), which leaves", "length_ang": 2.239, "bond_order": 0.39, "charge": -1.03, "hydrogen_bonds_accepted": 0}, {"atoms": "In6–N7", "group": "NH₂", "length_ang": 2.124, "bond_order": 0.66, "charge": -1.1, "hydrogen_bonds_accepted": 0, "angle_from_the_leaving_atom": 110}, {"atoms": "In6–N8", "group": "NH₂", "length_ang": 2.139, "bond_order": 0.59, "charge": -1.07, "hydrogen_bonds_accepted": 1, "angle_from_the_leaving_atom": 99}, {"atoms": "In6–N9", "group": "NH₂", "length_ang": 2.122, "bond_order": 0.65, "charge": -1.1, "hydrogen_bonds_accepted": 0, "angle_from_the_leaving_atom": 103}], "highest_filled_eV": -8.702, "lowest_empty_eV": 0.218}, "etchant_with_its_waters": {"molecules": "H₃O⁺ + 3 H₂O", "highest_filled_eV": -12.24, "imaginary_modes_counted_as_real_per_cm": ["30i"]}}, "mechanism": "hydrolysis, in which the metal's uptake of water isn't counted as a step of its own", "lowest_path_found": [{"point": "the reactants' complex", "molecules": "In₂H₂₄N₇O₄⁺", "free_energy_at_25_C_kJ_per_mol": {"ωB97M-V": -347.2, "PBE0-D3(BJ)": -325.1, "r²SCAN-D4": -359.5, "LC-ωPBE-D3(BJ)": -353.7, "ωB97M-V in C-PCM": -333.1}, "energy_without_thermal_terms_by_ωB97M-V_kJ_per_mol": -433.1, "centre": "In6", "centre's_charge": 1.5, "centre's_neighbours": [{"atoms": "In6–N5", "group": "NH₂(In), which leaves", "length_ang": 2.23, "bond_order": 0.43, "charge": -1.01, "hydrogen_bonds_accepted": 0}, {"atoms": "In6–N7", "group": "NH₃", "length_ang": 2.365, "bond_order": 0.29, "charge": -0.81, "hydrogen_bonds_accepted": 0, "angle_from_the_leaving_atom": 89}, {"atoms": "In6–N8", "group": "NH₃", "length_ang": 2.319, "bond_order": 0.31, "charge": -0.82, "hydrogen_bonds_accepted": 0, "angle_from_the_leaving_atom": 92}, {"atoms": "In6–N9", "group": "NH₃", "length_ang": 2.371, "bond_order": 0.28, "charge": -0.81, "hydrogen_bonds_accepted": 0, "angle_from_the_leaving_atom": 88}, {"atoms": "In6–O12", "group": "OH", "length_ang": 2.159, "bond_order": 0.45, "charge": -1.0, "hydrogen_bonds_accepted": 1, "angle_from_the_leaving_atom": 91}, {"atoms": "In6–O13", "group": "OH", "length_ang": 2.149, "bond_order": 0.48, "charge": -1.04, "hydrogen_bonds_accepted": 0, "angle_from_the_leaving_atom": 173}], "imaginary_modes_counted_as_real_per_cm": ["13i"]}, {"point": "saddle 1", "what": "Between the two ends of its descents, In6–N5 breaks.", "unstable_mode_per_cm": "115i", "that_mode_mostly_changes": ["N5–In6"], "free_energy_at_25_C_kJ_per_mol": {"ωB97M-V": -269.3, "PBE0-D3(BJ)": -251.3, "r²SCAN-D4": -283.6, "LC-ωPBE-D3(BJ)": -274.6, "ωB97M-V in C-PCM": -257.0}, "energy_without_thermal_terms_by_ωB97M-V_kJ_per_mol": -357.8, "centre": "In6", "centre's_charge": 1.54, "centre's_neighbours": [{"atoms": "In6–N5", "group": "NH₂(In), which leaves", "length_ang": 3.199, "bond_order": 0.07, "charge": -1.05, "hydrogen_bonds_accepted": 1}, {"atoms": "In6–N7", "group": "NH₃", "length_ang": 2.27, "bond_order": 0.35, "charge": -0.81, "hydrogen_bonds_accepted": 0, "angle_from_the_leaving_atom": 171}, {"atoms": "In6–N8", "group": "NH₃", "length_ang": 2.242, "bond_order": 0.36, "charge": -0.82, "hydrogen_bonds_accepted": 0, "angle_from_the_leaving_atom": 61}, {"atoms": "In6–N9", "group": "NH₃", "length_ang": 2.277, "bond_order": 0.36, "charge": -0.83, "hydrogen_bonds_accepted": 0, "angle_from_the_leaving_atom": 89}, {"atoms": "In6–O12", "group": "OH", "length_ang": 2.119, "bond_order": 0.52, "charge": -1.03, "hydrogen_bonds_accepted": 0, "angle_from_the_leaving_atom": 85}, {"atoms": "In6–O13", "group": "OH", "length_ang": 2.102, "bond_order": 0.52, "charge": -0.98, "hydrogen_bonds_accepted": 1, "angle_from_the_leaving_atom": 80}], "other_imaginary_modes_counted_as_real_per_cm": ["27i"]}, {"point": "the products' complex", "molecules": "InH₁₄N₄O₂⁺ + InH₁₀N₃O₂", "free_energy_at_25_C_kJ_per_mol": {"ωB97M-V": -304.0, "PBE0-D3(BJ)": -289.5, "r²SCAN-D4": -317.5, "LC-ωPBE-D3(BJ)": -312.5, "ωB97M-V in C-PCM": -295.0}, "energy_without_thermal_terms_by_ωB97M-V_kJ_per_mol": -388.6, "centre": "In6", "centre's_charge": 1.5, "centre's_neighbours": [{"atoms": "In6–N5", "group": "NH₃(In), which leaves", "length_ang": 3.793, "bond_order": 0, "charge": -0.82, "hydrogen_bonds_accepted": 0}, {"atoms": "In6–N7", "group": "NH₃", "length_ang": 2.386, "bond_order": 0.28, "charge": -0.81, "hydrogen_bonds_accepted": 0}, {"atoms": "In6–N8", "group": "NH₃", "length_ang": 2.323, "bond_order": 0.32, "charge": -0.82, "hydrogen_bonds_accepted": 0}, {"atoms": "In6–N9", "group": "NH₂", "length_ang": 2.115, "bond_order": 0.62, "charge": -1.06, "hydrogen_bonds_accepted": 1}, {"atoms": "In6–O12", "group": "OH", "length_ang": 2.117, "bond_order": 0.48, "charge": -0.99, "hydrogen_bonds_accepted": 1}, {"atoms": "In6–O13", "group": "OH", "length_ang": 2.105, "bond_order": 0.54, "charge": -1.02, "hydrogen_bonds_accepted": 0}], "imaginary_modes_counted_as_real_per_cm": ["34i", "23i"]}], "barrier": {"at_25_C_kJ_per_mol": {"ωB97M-V": 77.9, "PBE0-D3(BJ)": 73.8, "r²SCAN-D4": 75.9, "LC-ωPBE-D3(BJ)": 79.1, "ωB97M-V in C-PCM": 76.1}, "range_over_the_methods_kJ_per_mol": 5.3, "that_range_as_percent_of_ωB97M-V's_barrier": 7, "by_ωB97M-V_it_runs": "from the reactants' complex to saddle 1", "its_parts_by_ωB97M-V_kJ_per_mol": {"energy_in_a_vacuum": 54.9, "the_continuum": 20.4, "zero_point_energy": -2.1, "thermal_enthalpy": -3.3, "minus_T_times_entropy": 7.9}, "the_same_rise_by_the_structures'_B3LYP-D4_kJ_per_mol": 76.2}, "rates": [{"celsius": 25, "barrier_by_ωB97M-V_kJ_per_mol": 77.9, "log10_of_the_rate_per_second_with_1_mol_per_L_of_etchant": {"ωB97M-V": -0.9, "PBE0-D3(BJ)": -0.1, "r²SCAN-D4": -0.5, "LC-ωPBE-D3(BJ)": -1.1, "ωB97M-V in C-PCM": -0.5}}, {"celsius": 80, "barrier_by_ωB97M-V_kJ_per_mol": 79.1, "log10_of_the_rate_per_second_with_1_mol_per_L_of_etchant": {"ωB97M-V": 1.2, "PBE0-D3(BJ)": 1.8, "r²SCAN-D4": 1.5, "LC-ωPBE-D3(BJ)": 1.0, "ωB97M-V in C-PCM": 1.4}}, {"celsius": 160, "barrier_by_ωB97M-V_kJ_per_mol": 80.9, "log10_of_the_rate_per_second_with_1_mol_per_L_of_etchant": {"ωB97M-V": 3.2, "PBE0-D3(BJ)": 3.7, "r²SCAN-D4": 3.4, "LC-ωPBE-D3(BJ)": 3.1, "ωB97M-V in C-PCM": 3.4}}], "net_reaction": {"about": "That bond's reaction with the neutral reagent, between separate molecules in the continuum with no explicit water, each at 1 mol/L but for water, which is pure. The form of [NH2][In]([NH2])(<-[NH3])[NH][In]([NH2])([NH2])<-[NH3] that is used has NH₂(In) and NH₂(In)(In) in place of the named form's NH(In)(In) and NH₃(In), since none was found that is clearly lower by ωB97M-V. Against eight measured equilibria, ωB97M-V's net reactions are 28 kJ/mol (109%) too favourable for the four in which HF replaces a borate's OH, and 6 (47%) off on average for the rest.", "smiles": "O + [NH2][In]([NH2])(<-[NH3])[NH][In]([NH2])([NH2])<-[NH3] >> [NH2][In]([NH2])(<-[NH3])[OH] + [NH2][In]([NH2])([NH2])<-[NH3]", "free_energy_at_25_C_kJ_per_mol": {"ωB97M-V": -23.9, "PBE0-D3(BJ)": -16.5, "r²SCAN-D4": -24.8, "LC-ωPBE-D3(BJ)": -19.7, "CCSD(T)": -22.0, "ωB97M-V in C-PCM": -21.2}, "energy_without_thermal_terms_by_ωB97M-V_kJ_per_mol": 8.1}, "starts_in_the_search": 11509, "series": ["M(NH₂)₂(NH₃)–NHM(NH₂)₂(NH₃), in which what changes is the element M", "In(NH₂)₂(NH₃)–NHIn(NH₂)₂(NH₃) with each etchant"], "structures_ang": {"the separate cluster": ["N 0.245 1.380 -2.375", "In -1.299 0.896 -1.040", "N -1.514 -1.340 -1.251", "N -3.253 1.619 -1.304", "N -0.511 0.775 1.001", "In 1.357 -0.446 1.177", "N 2.037 -0.434 3.188", "N 0.609 -2.314 0.450", "N 2.685 0.507 -0.177", "H 0.108 2.298 -2.804", "H 1.126 1.430 -1.854", "H -2.421 -1.682 -0.921", "H -1.415 -1.650 -2.221", "H -3.254 2.628 -1.477", "H -3.806 1.483 -0.453", "H -1.229 0.390 1.622", "H -0.330 1.720 1.353", "H 2.246 0.519 3.499", "H 1.309 -0.774 3.822", "H 0.276 -2.903 1.219", "H 1.354 -2.853 0.002", "H 3.616 0.613 0.233", "H -0.759 -1.803 -0.674", "H 2.822 -0.061 -1.017"], "the reactants' complex": ["N 1.057 -2.345 0.007", "In 1.699 -0.332 -0.941", "N 2.312 1.595 -2.179", "N 0.793 -1.235 -2.934", "N -0.279 0.631 -0.573", "In -1.584 0.112 1.159", "N -1.445 2.364 1.870", "N 0.244 -0.242 2.542", "N -3.450 0.747 -0.159", "O 2.463 0.523 0.889", "O 3.547 -1.251 -1.542", "O -1.733 -1.931 0.476", "O -2.905 -0.129 2.837", "H 1.552 -2.522 0.883", "H 0.036 -2.335 0.213", "H 2.115 2.452 -1.656", "H 3.313 1.597 -2.391", "H 0.689 -0.537 -3.674", "H 1.392 -1.975 -3.307", "H -0.132 -1.647 -2.784", "H -0.108 1.640 -0.533", "H -1.963 3.004 1.262", "H -1.829 2.474 2.812", "H 0.179 0.299 3.407", "H 1.125 0.023 2.057", "H -4.326 0.446 0.276", "H -3.521 1.758 -0.301", "H -3.415 0.319 -1.087", "H 1.819 1.672 -3.072", "H 3.333 0.145 1.085", "H 0.320 -1.224 2.815", "H -0.480 2.701 1.899", "H 4.287 -0.698 -1.253", "H -2.198 -2.464 1.136", "H -0.844 0.506 -1.418", "H 1.252 -3.137 -0.608", "H -3.315 -1.004 2.790"], "saddle 1": ["N -1.259 -1.575 -1.169", "In 0.120 0.131 -1.967", "N 0.845 -1.467 -3.578", "N 1.666 1.640 -2.965", "N -0.494 1.588 -0.490", "In -0.672 0.239 2.405", "N -0.492 -0.576 4.516", "N 1.060 1.590 1.957", "N 0.665 -1.453 1.675", "O -1.298 0.576 -3.558", "O 1.771 -0.620 -0.758", "O -1.736 1.986 2.957", "O -2.254 -0.759 1.445", "H -2.023 -1.777 -1.817", "H -0.753 -2.452 -1.024", "H 1.737 -1.222 -4.014", "H 0.156 -1.538 -4.331", "H 2.225 1.213 -3.708", "H 2.325 2.006 -2.273", "H 1.189 2.444 -3.380", "H -1.500 1.503 -0.322", "H -0.965 0.026 5.196", "H -0.910 -1.508 4.596", "H 1.993 1.175 1.958", "H 1.085 2.455 2.501", "H 0.139 -2.323 1.565", "H 1.097 -1.210 0.749", "H 1.426 -1.646 2.330", "H 0.956 -2.405 -3.185", "H -1.836 1.329 -3.275", "H 0.759 1.795 0.979", "H 0.484 -0.661 4.817", "H 2.261 -1.313 -1.223", "H -2.671 1.767 3.085", "H -0.378 2.533 -0.868", "H -1.680 -1.306 -0.259", "H -3.038 -0.190 1.433"], "the products' complex": ["N -1.425 -2.109 -2.731", "In -1.740 -0.966 -0.706", "N -3.684 -0.071 -1.669", "N -0.681 0.820 -1.699", "N 0.289 -1.825 -0.073", "In 1.995 1.226 1.398", "N 4.186 0.283 1.383", "N -0.070 2.289 1.370", "N 1.225 -0.492 2.362", "O -2.797 -2.709 -0.055", "O -2.067 0.235 1.036", "O 1.990 1.082 -0.714", "O 2.789 3.019 2.164", "H -0.449 -2.098 -3.037", "H -1.981 -1.728 -3.501", "H -4.471 -0.718 -1.578", "H -3.589 0.146 -2.665", "H 0.300 0.940 -1.368", "H -1.179 1.689 -1.487", "H -0.655 0.741 -2.718", "H 0.233 -2.840 0.029", "H 4.175 -0.650 0.964", "H 4.584 0.184 2.321", "H -0.828 1.587 1.241", "H -0.255 2.790 2.242", "H 1.928 -0.949 2.948", "H 0.447 -0.258 2.983", "H 0.616 -1.425 0.841", "H -3.956 0.797 -1.200", "H -3.213 -2.527 0.799", "H -0.141 2.974 0.615", "H 4.844 0.846 0.838", "H -1.963 -0.313 1.827", "H 2.475 1.827 -1.097", "H 1.020 -1.634 -0.763", "H -1.693 -3.092 -2.630", "H 3.739 2.930 2.328"]}, "run_times": ["search by a learned potential (OrbMol-v2) plus a model of solvation (37 atoms): 999 s on 32 vCPUs (Intel Xeon).", "convergence of saddles, with the descents to their ends, by B3LYP-D4 in C-PCM water, in PySCF (37 atoms): 1,072 s on 16 vCPUs (AMD EPYC).", "relaxation of the lowest candidates by B3LYP-D4 in C-PCM water, in PySCF, 2 runs (37 atoms): 656 to 1,382 s each on 16 vCPUs (AMD EPYC, Intel Xeon).", "search by a learned potential (OrbMol-v2) plus a model of solvation, 9 runs (13 to 37 atoms): 62 to 1,154 s each on 16 vCPUs (AMD EPYC, Intel Xeon).", "vibrations by B3LYP-D4 in C-PCM water, in PySCF, 3 runs (37 atoms): 1,412 to 1,739 s each on 32 vCPUs (AMD EPYC, Intel Xeon).", "def2-TZVPD single points in PySCF, in four functionals in SMD water, and in ωB97M-V also in C-PCM and a vacuum, 3 runs (37 atoms): 1,348 to 1,399 s each on 8 vCPUs (Intel Xeon).", "relaxation of the lowest candidates by B3LYP-D4 in C-PCM water, in PySCF, 2 runs (24 atoms): 383 to 536 s each on 8 vCPUs (AMD EPYC, Intel Xeon).", "vibrations by B3LYP-D4 in C-PCM water, in PySCF, 2 runs (24 atoms): 663 to 1,068 s each on 16 vCPUs (AMD EPYC).", "def2-TZVPD single points in PySCF, in four functionals in SMD water, and in ωB97M-V also in C-PCM and a vacuum, 6 runs (3 to 24 atoms): 18 to 888 s each on 4 vCPUs (AMD EPYC, Intel Xeon).", "relaxation of the lowest candidates by B3LYP-D4 in C-PCM water, in PySCF, 4 runs (3 to 14 atoms): 17 to 232 s each on 4 vCPUs (AMD EPYC).", "vibrations by B3LYP-D4 in C-PCM water, in PySCF, 4 runs (3 to 14 atoms): 7 to 354 s each on 4 vCPUs (AMD EPYC, Intel Xeon).", "search by a learned potential (OrbMol-v2) plus a model of solvation (3 atoms): 10 s on 4 vCPUs (AMD EPYC)."]}